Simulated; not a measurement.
{"formula": "Li2BaMg(PO4)2", "space_group": "P-3", "property": "Seebeck coefficient against doping and temperature", "of": {"carriers": "holes"}, "method": {"name": "Boltzmann equation at a constant relaxation time, on r²SCAN's bands with spin–orbit coupling", "program": "The DFT code and BoltzTraP2 26.3.1", "known_error": "In our only tests with gaps over 1 eV in r²SCAN, on three oxides and TiCoSb, whose gaps reach 2.2 eV, it fell short of all 14 measured coefficients, typically by a third."}, "notes": ["BoltzTraP2 interpolated the bands from 150 k-points that symmetry leaves distinct, and misses further points near the edges by about 1 meV.", "Each mass is that of one parabolic band with as many holes and the same conductivity or Seebeck coefficient.", "The values without an axis are for grains of all orientations side by side.", "While one sign of carrier conducts, the coefficient depends on how the relaxation time changes with energy, and not on its length. The second set of values has scattering in proportion to the density of states, which in doped crystals missed measurements by more, nearly always falling short, and sometimes had the wrong sign.", "Doping only moves the Fermi level in the static crystal's bands, which is crude at 10²¹ per cm³. Phonon drag and polarons are left out, and whether the crystal can be so doped or so heated isn't calculated.", "The remaining notes are on the crystal's structure and ground state.", "The gap in r²SCAN is typically 20 to 30% too narrow, by our tests."], "caution": "Some of these results are doubtful; see the notes after them.", "structure": {"cell": {"a": 5.04, "c": 7.069}, "sites": [["Li", "2d", "1/3", "2/3", 0.2608], ["Ba", "1a", 0, 0, 0], ["Mg", "1b", 0, 0, 0.5], ["P", "2d", "1/3", "2/3", 0.7495], ["O", "2d", "1/3", "2/3", 0.9671], ["O", "6g", 0.0615, 0.3599, 0.6795]], "relaxed_in": "r²SCAN", "starting_structure": "a calculated one from the Materials Project"}, "values": {"net_doping_per_cm3": [1e+18, 1e+19, 1e+20, 1e+21], "seebeck_coefficient_microvolt_per_K": {"300 K": [763, 565, 370, 191], "600 K": [839, 641, 443, 246], "900 K": [867, 668, 470, 271]}, "seebeck_coefficient_with_scattering_by_density_of_states_microvolt_per_K": {"300 K": [647, 449, 258, 110], "600 K": [781, 583, 386, 201], "900 K": [835, 637, 439, 245]}, "seebeck_coefficient_by_axis_microvolt_per_K": {"a": {"300 K": [757, 559, 364, 186], "600 K": [834, 635, 437, 240], "900 K": [860, 662, 463, 264]}, "c": {"300 K": [786, 588, 392, 212], "600 K": [860, 661, 463, 265], "900 K": [886, 688, 489, 290]}}, "conductivity_over_relaxation_time_1e18_per_ohm_m_s": {"300 K": [0.0056, 0.056, 0.56, 5.2], "600 K": [0.0043, 0.043, 0.43, 4.1], "900 K": [0.0034, 0.034, 0.34, 3.3]}, "conductivity_over_relaxation_time_by_axis_1e18_per_ohm_m_s": {"a": {"300 K": [0.0068, 0.068, 0.68, 6.3], "600 K": [0.005, 0.05, 0.49, 4.7], "900 K": [0.0038, 0.038, 0.38, 3.7]}, "c": {"300 K": [0.0032, 0.032, 0.32, 3.2], "600 K": [0.0029, 0.029, 0.29, 2.9], "900 K": [0.0025, 0.025, 0.25, 2.5]}}, "fermi_level_below_the_valence_band_top_eV": {"300 K": [-0.15, -0.09, -0.03, 0.04], "600 K": [-0.38, -0.26, -0.14, -0.02], "900 K": [-0.63, -0.45, -0.27, -0.08]}, "conductivity_mass_in_electron_masses": {"300 K": [5.0, 5.0, 5.0, 5.4], "600 K": [6.6, 6.6, 6.6, 6.9], "900 K": [8.3, 8.3, 8.3, 8.6]}, "seebeck_mass_in_electron_masses": {"300 K": [8.0, 8.1, 8.2, 8.9], "600 K": [7.3, 7.3, 7.3, 7.1], "900 K": [6.0, 6.0, 6.0, 5.8]}, "highest_power_factor_over_relaxation_time_1e10_W_per_m_K2_s": {"300 K": 19, "600 K": 25, "900 K": 24}, "doping_at_that_power_factor_per_cm3": {"300 K": 1e+21, "600 K": 1e+21, "900 K": 1e+21}, "seebeck_coefficient_at_that_power_factor_microvolt_per_K": {"300 K": 191, "600 K": 246, "900 K": 271}, "gap_of_these_bands_eV": 6.79}, "ground_state": {"method": "r²SCAN", "program": "dft", "energy_above_hull_meV_per_atom": 0, "magnetic_order": "none"}, "notes_on_the_results": {"notes": ["The bands have a gap of 6.79 eV, against a gap of 6.81 eV without spin–orbit coupling.", "Within 0.3 eV of their top, the valence bands have maxima at A (one valley), at A (one valley, 0.04 eV lower), at K (2 valleys, 0.05 eV lower) and at M (3 valleys, 0.20 eV lower). Valleys with a barrier of under 15 meV between them count as one.", "The highest power factor is sought among the dopings of 10¹⁷ to 10²¹ per cm³ that give the coefficient the carriers' own sign, and leave the Fermi level within 0.5 eV of the gap. At 300, 600 and 900 K it is still rising at one of those limits."]}, "run_times": {"this_property": ["r²SCAN+SOC single point with band energies, 3 runs (14 atoms, 72 k-points): from 9 s (bands at 27 k-points) to 18 s (bands at 107 k-points) on 16 vCPUs (AMD EPYC), summing to 42 s.", "BoltzTraP2, band interpolation and Boltzmann transport (14 atoms, 8 bands, 150 irreducible k-points): 8 s on 4 vCPUs (AMD EPYC).", "BoltzTraP2, band interpolation and search for valleys (14 atoms, 8 bands, 150 irreducible k-points): 3 s on 4 vCPUs (AMD EPYC).", "Together these used 12 vCPU-minutes."]}}